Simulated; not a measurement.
{"formula": "MgIn6Bi2", "space_group": "C2/c", "property": "plasma frequency and Fermi velocity", "method": {"name": "r²SCAN+rVV10", "program": "The DFT code and BoltzTraP2 26.3.1", "known_error": "In our tests on 28 metals, its plasma frequencies missed the measured ones by 13% in the median and were mostly too high, most of all in the magnets Fe and FeSn, at 1.7 and 2.6 times the measured."}, "notes": ["The sums over the Fermi surface are at 300 K, without spin–orbit coupling. The plasma frequency is Drude's, unscreened. All electrons are taken to have one mean free path λ, which isn't calculated. Correlations that make electrons heavier are left out."], "caution": "Some of these results are doubtful; see the notes after them.", "values": {"plasma_frequency_eV": 4.68, "rms_fermi_velocity_1e5_m_per_s": 7.5, "resistivity_times_mean_free_path_1e-16_ohm_m2": 18.1, "lowest_plasma_frequency_eV": 4.37, "highest_plasma_frequency_eV": 5.13, "resistivity_times_mean_free_path_along_best_axis_1e-16_ohm_m2": 15.4, "resistivity_times_mean_free_path_along_worst_axis_1e-16_ohm_m2": 20.4}, "structure": {"cell": {"a": 12.698, "b": 11.63, "c": 8.608, "beta": 129.79}, "sites": [["Mg", "4e", 0, 0.2247, 0.25], ["In", "8f", 0.0401, 0.3842, 0.971], ["In", "8f", 0.0874, 0.1025, 0.6613], ["In", "8f", 0.225, 0.1668, 0.1247], ["Bi", "8f", 0.2316, 0.4084, 0.4782]], "relaxed_in": "r²SCAN+rVV10", "starting_structure": "a calculated one from the Alexandria database"}, "ground_state": {"method": "r²SCAN+rVV10", "program": "dft", "energy_above_hull_meV_per_atom": 65, "magnetic_order": "none"}, "notes_on_the_results": {"notes": ["The plasma frequency is 5.13 eV along b, 4.51 at 10° from c and 4.37 at 10° from the normal to the bc plane, with a root mean square of 4.68. On their own k-mesh, these sums have 0.40 states per eV and atom at the Fermi level.", "The resistivity times λ is 15.4 × 10⁻¹⁶ Ω m² along b, 19.2 at 6° from c and 20.4 at 6° from the normal to the bc plane, with a harmonic mean of 18.1.", "A check of the slopes at some points suggests that the interpolation makes the plasma frequency about 5% too low.", "The remaining notes are on the crystal's structure and ground state.", "The crystal's relaxation moved far from the starting structure."]}, "run_times": {"this_property": ["r²SCAN+rVV10 single point with band energies, 26 runs (18 atoms, 100 k-points): from 22 s (bands at 53 k-points) to 3.8 min (bands at 1,562 k-points) on 16 vCPUs, summing to 59 min.", "BoltzTraP2, band interpolation and Boltzmann transport, 5 runs (18 atoms): from 2 s (9 bands, 53 irreducible k-points) to 26 s (10 bands, 2,321 irreducible k-points) on 4 vCPUs (AMD EPYC), summing to 42 s.", "BoltzTraP2, band interpolation and Boltzmann transport, 2 runs (18 atoms, 10 bands): 98 s (6,750 irreducible k-points) and 10 min (14,060 irreducible k-points) on 32 vCPUs.", "Together these used 22 vCPU-hours."]}}